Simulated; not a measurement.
{"formula": "LaPd6Al", "space_group": "P4/mmm", "property": "electric field gradients and quadrupole couplings", "method": {"name": "r²SCAN", "program": "our DFT code", "known_error": "In our tests on 74 crystals, 83 quadrupole couplings of various elements lay typically 10% from the measured ones, and within 25% four times in five, though small ones can be far off."}, "notes": ["The gradients are for atoms at rest. Vzz is the tensor's principal value of largest size. A coupling is the size of eQVzz/h, for the isotope's tabulated quadrupole moment Q (Stone, IAEA, INDC(NDS)-0833, 2021). A site's number counts its element's sites in the structure's order."], "caution": "Some of these results are doubtful; see the notes after them.", "structure": {"cell": {"a": 4.123, "c": 7.807}, "sites": [["La", "1a", 0, 0, 0], ["Pd", "1c", 0.5, 0.5, 0], ["Pd", "1d", 0.5, 0.5, 0.5], ["Pd", "4i", 0, 0.5, 0.2786], ["Al", "1b", 0, 0, 0.5]], "relaxed_in": "r²SCAN", "starting_structure": "a calculated one from the Alexandria database"}, "values": {"sites": {"La": {"Vzz_1e21_V_per_m2": -2.58, "asymmetry": 0.0, "isotope": "139La", "quadrupole_coupling_size_MHz": 12.9, "highest_NQR_line_MHz": 2.76}, "Pd1": {"Vzz_1e21_V_per_m2": -17.0, "asymmetry": 0.0, "isotope": "105Pd", "quadrupole_coupling_size_MHz": 272, "highest_NQR_line_MHz": 81.5}, "Pd2": {"Vzz_1e21_V_per_m2": -3.29, "asymmetry": 0.0, "isotope": "105Pd", "quadrupole_coupling_size_MHz": 52.5, "highest_NQR_line_MHz": 15.7}, "Pd3": {"Vzz_1e21_V_per_m2": -9.49, "asymmetry": 0.1, "isotope": "105Pd", "quadrupole_coupling_size_MHz": 151, "highest_NQR_line_MHz": 45.4}, "Al": {"Vzz_1e21_V_per_m2": -0.66, "asymmetry": 0.0, "Vzz_axis": "along c", "isotope": "27Al", "quadrupole_coupling_size_MHz": 2.34, "highest_NQR_line_MHz": 0.702}}}, "ground_state": {"method": "r²SCAN", "program": "our DFT code", "energy_above_hull_meV_per_atom": 43, "magnetic_order": "none"}, "notes_on_the_results": {"notes": ["By Löwdin's projections, Al's p orbital along the axis of Vzz holds 0.68 electrons, and the two across it 0.63 each on average. These counts move charge from anions to cations, so they compare only between sites with like neighbours, and to about 0.03 electron. In our tests an imbalance of under 0.2 electron followed the gradient poorly.", "The gradient at Pd1, Pd2 and Pd3 is what is left of large parts that cancel. In our repeats of gradients over 0.3 × 10²¹ V/m² that passed our other checks, our DFT code's and VASP's sizes differed by over a quarter at 3 of 36 sites of Pd and 12 of 55 of Pt.", "At La, Pd1, Pd2 and Pd3, a coarser mesh of k-points may change the gradient by up to a quarter, or by 0.04 × 10²¹ V/m² where it is small."]}, "run_times": {"this_property": ["Our DFT code, r²SCAN single point with electric field gradients (8 atoms, 3,072 k-points): 19 s on 16 vCPUs (AMD EPYC).", "Our DFT code, r²SCAN single point with electric field gradients (8 atoms, 1,352 k-points): 28 s on 4 vCPUs (AMD EPYC).", "Our DFT code, r²SCAN single point (8 atoms, 648 k-points): 17 s on 4 vCPUs (AMD EPYC).", "Together these used 8.1 vCPU-minutes."]}}